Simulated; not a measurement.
{"formula": "Cs2SnF4", "space_group": "Cmcm", "property": "spin–orbit splittings at the band edges", "method": {"name": "r²SCAN with spin–orbit coupling", "program": "dft", "known_error": "In our tests on 11 semiconductors with no atom heavier than tellurium, r²SCAN's split-off energies were typically 5% under the measured ones (in Carrier and Wei, arXiv:cond-mat/0403409), while its gaps are usually too narrow, and its spin splittings have had only one test against measurement (Sakano et al., arXiv:1205.3005)."}, "notes": ["The bands, and so the gap, were made self-consistent with spin–orbit coupling, with no atom moved.", "The crystal has an inversion, which with time reversal keeps every level twofold, so no band's spins are split.", "Coordinates of k are in the reciprocal axes of the conventional cell.", "The remaining notes are on the crystal's structure and ground state.", "The gap of a halide in r²SCAN is typically 25 to 35% too narrow, by our tests."], "structure": {"cell": {"a": 9.539, "b": 12.506, "c": 6.102}, "sites": [["Cs", "8g", 0.2314, 0.1498, 0.25], ["Sn", "4c", 0, 0.4181, 0.25], ["F", "8f", 0, 0.2974, 0.0238], ["F", "8g", 0.2264, 0.3907, 0.25]], "relaxed_in": "r²SCAN", "starting_structure": "a calculated one from the Alexandria database"}, "values": {"r²SCAN_gap_without_the_coupling_eV": 2.17, "r²SCAN_gap_with_the_coupling_eV": 2.16, "valence_top_at": "near k = (0.17, 0, 0)", "conduction_bottom_at": "zone-boundary point k = (0, 1, 0)", "valence_spin_splitting_meV": 0, "valence_spin_splitting_coefficient_α_eV_Å": 0, "conduction_spin_splitting_meV": 0, "conduction_spin_splitting_coefficient_α_eV_Å": 0}, "ground_state": {"method": "r²SCAN", "program": "dft", "energy_above_hull_meV_per_atom": 12, "magnetic_order": "none"}, "notes_on_the_results": {"notes": ["Without the coupling, neither edge is a threefold level that lies clear of the other bands, so no split-off energy is given."]}, "run_times": {"this_property": ["r²SCAN+SOC single point with band energies (14 atoms, 24 k-points, with a search for the band edges over many further k-points): 20 s on 16 vCPUs (Intel Xeon)."]}}